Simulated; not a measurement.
{"formula": "MgMoO4", "space_group": "C2/c", "property": "relaxed structure and formation energy", "method": {"name": "r²SCAN+rVV10", "program": "dft", "known_error": "On layered crystals in our tests, it missed measured formation enthalpies by 0.08 eV per atom and volumes by 1.9% on average. Its competing phases and elements may have used any of our builds. Put on one zero, their energies agreed within 0.13 meV per atom in nine of ten, but about one magnetic run in fifty ended in another state."}, "notes": ["A learned potential took the relaxation's first steps, and DFT finished it. No distortion of lower symmetry was looked for, except any that an order of spins or orbitals brings, so the crystal may be unstable against one.", "The hull is built from a list of measured and predicted phases of these elements, in the same method. Most of those were relaxed by a learned potential and then loosely by DFT, which in a few left the potential's cell as it was.", "In our tests the cohesive energies of 22 transition metals missed by 0.4 eV per atom on average, and a compound carries its elements' errors in proportion.", "A label such as O1 counts that element's sites, in the structure's order.", "The formation energy is relative to hcp Mg, bcc Mo and O₂ molecules.", "In a wide-gap oxide of Ti, V, Nb, Ta, Mo or W, the gap in r²SCAN+rVV10 is typically 0 to 15% below the measured edge of absorption, by our tests."], "caution": "Some of these results are doubtful; see the notes after them.", "structure": {"cell": {"a": 6.279, "b": 12.014, "c": 4.828, "beta": 130.02}, "sites": [["Mg", "4e", 0, 0.0901, 0.25], ["Mo", "4e", 0, 0.5992, 0.25], ["O", "8f", 0.2171, 0.3175, 0.7317], ["O", "8f", 0.2441, 0.4587, 0.2203]], "relaxed_in": "r²SCAN+rVV10", "before_relaxation": {"source": "a calculated one from the Alexandria database", "space_group": "C2/c", "cell": {"a": 6.316, "b": 13.339, "c": 4.91, "beta": 129.52}, "sites": [["Mg", "4e", 0, 0.0812, 0.25], ["Mo", "4e", 0, 0.5889, 0.25], ["O", "8f", 0.2247, 0.3331, 0.7467], ["O", "8f", 0.2414, 0.4615, 0.2269]]}}, "values": {"formation_energy_eV_per_atom": -2.485, "energy_above_hull_meV_per_atom": 45, "cohesive_energy_eV_per_atom": 5.69, "band_gap_eV": 3.37, "gap_is_direct": true, "least_direct_gap_eV": 3.37, "density_g_per_cm3": 4.39, "volume_Å3_per_atom": 11.62, "magnetic_order": "none", "dimensions_of_bonding": 2, "is_polar": false, "nearest_neighbours_Å": {"Mo–O": 1.74, "Mg–O": 2.04}, "neighbours": {"Mg": "6 O (2 at 2.04, 2 at 2.05 and 2 at 2.19 Å) [MgO₆ octahedron, angles 76 to 114°]", "Mo": "6 O (2 at 1.74, 2 at 1.87 and 2 at 2.35 Å) [MoO₆ octahedron, uneven bonds, angles 74 to 110°]", "O1": "1 Mo at 1.74 Å and 1 Mg at 2.05 Å", "O2": "2 Mo at 1.87 and 2.35 Å and 2 Mg at 2.04 and 2.19 Å"}, "shortest_distances_of_other_pairs_Å": {"Mg–Mo": 3.14, "Mg–Mg": 3.24, "Mo–Mo": 3.39}, "lowest_mixture_of_other_formulas": [{"formula": "Mg3Mo2O9", "space_group": "P2_1/m", "share_of_atoms": 0.583, "formation_energy_eV_per_atom": -2.549, "structure_is_by_analogy": true}, {"formula": "MgMo2O7", "space_group": "P2_1/c", "share_of_atoms": 0.417, "formation_energy_eV_per_atom": -2.321, "structure_is_from": "the Materials Project"}], "energy_above_that_mixture_meV_per_atom": -31}, "measured": ["Measured on MgMoO4 (C2/m): band gap 4.97 eV (single crystal, optical absorption edge).", "Measured on MgMoO4 (C2/m): formation enthalpy -335.5 kcal/mol, or -2.425 eV/atom (298 K).", "Measured on MgMoO4 (C2/m): formation enthalpy -335.5 kcal/mol (298 K).", "Measured on MgMoO4 (C2/m): optical gap 4.97 eV (the energy at which the edge's Urbach tails converge, from 100 to 500 K, by optical absorption, on a single crystal).", "Measured on MgMoO4 (C2/m): volume 13.23 Å³/atom (293 K, diffraction)."], "notes_on_the_results": {"notes": ["Through its 6 O, Mg shares edges with 2 Mg and 4 Mo, and corners with 2 Mo. Through its 6 O, Mo shares edges with 4 Mg and 2 Mo, and corners with 2 Mg.", "The strongest bonds, judged by their lengths, form layers, and the shortest contact between those is O–O at 2.85 Å.", "The crystal lies 45 meV per atom above another structure of this formula, one built by analogy with a form of ZnMoO₄, in space group P2/c. That structure has a formation energy of −2.530 eV per atom and 10.8 Å³ per atom, and is listed with 12 atoms in its primitive cell. On its own mesh of k-points, that structure's gap is 3.0 eV in r²SCAN+rVV10.", "Another structure of this formula, a measured one (COD 2300504) in space group C2/m, lies 27 meV per atom below the crystal.", "No moments survive from a start with parallel spins.", "The band gap is direct, at Γ."]}, "run_times": {"relaxation_and_ground_state": ["The learned potential PET-MAD, first guess at the structure, which DFT may not use (12 atoms): 10 s on 4 vCPUs (Intel Xeon).", "r²SCAN+rVV10 single point (12 atoms, 60 k-points, spin-polarised): 12 s on 4 vCPUs (AMD EPYC).", "r²SCAN+rVV10 relaxation, 2 runs (12 atoms): 8 s (252 k-points, 2 steps) and 9 s (60 k-points, 9 steps) on 16 vCPUs (AMD EPYC).", "r²SCAN+rVV10 single point with band energies (12 atoms, 60 k-points, bands at 139 k-points): 7 s on 16 vCPUs (AMD EPYC).", "r²SCAN+rVV10 single point with band energies (12 atoms, 60 k-points, bands at 20 k-points): 7 s on 4 vCPUs (AMD EPYC).", "Together these used 8.3 vCPU-minutes."]}}